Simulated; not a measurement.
{"formula": "InBO3", "space_group": "R-3c", "property": "point defect", "of": {"defect": "interstitial B"}, "method": {"name": "r²SCAN supercell at one k-point, searched from several starting structures in PBEsol, relaxed in VASP, given its energies by single points in our DFT code, corrected for its size, and set against HSE06's band edges", "program": "VASP 6.6.1 for the supercells' structures, with our DFT code for their energies, our DFT code for the band edges and the permittivity, and pydefect 0.10.1 for the correction", "known_error": "This sort of defect wasn't checked systematically, but donors' levels deeper than 0.1 eV were 0.4 eV from measured ones on average, and anion vacancies' 0.6 eV; formation energies were 0.5 eV off for Schottky and Frenkel pairs, nearly all in halides, and a like calculation of neutral oxygen vacancies was 0.8 eV off. All those tests but the oxygen vacancies' had VASP's energies for the supercells, and not our DFT code's. The cells weren't relaxed again in our DFT code, which would usually change the energies only slightly. A capture's relaxation and emission peak are more sensitive to that."}, "notes": ["The remaining notes are on the crystal's structure and ground state.", "The gap in r²SCAN is typically 20 to 30% too narrow, by our tests."], "caution": "Some of these results are doubtful; see the notes after them.", "values": {"host_band_gap_eV": 4.7, "stable_charges": [3, 1, 0], "further_charges_may_be_stable": true, "transition_levels": [{"charges": "+3/+1", "above_valence_band_eV": 2.58, "below_conduction_band_eV": 2.12}, {"charges": "+1/0", "above_valence_band_eV": null, "below_conduction_band_eV": null}], "formation_energy_with_fermi_level_at_valence_band_top_eV": {"+3": -4.5, "+2": -1.72, "+1": 0.65, "0": null, "-1": 10.36}, "formation_energy_with_fermi_level_in_mid_gap_eV": 2.55, "growth_for_these_energies": {"favours_the_defect": "most", "chemical_potentials_from_elements_at_0_K_eV": {"B": -1.28}, "in_equilibrium_with": ["elemental In", "solid B₂O₃ from the Materials Project"]}, "opposite_growth": {"chemical_potentials_from_elements_at_0_K_eV": {"B": -5.16}, "in_equilibrium_with": ["O₂ gas at 1000 K and 1 bar", "solid In₂O₃ from the Materials Project"], "adds_to_formation_energy_eV": 3.88}, "capture_of_a_carrier": {"charge_before": 1, "captures": "hole", "zero_phonon_line_eV": 2.37, "relaxation_energy_eV": 1.36, "mean_phonon_energy_meV": 94, "huang_rhys_factor": 14.4, "classical_barrier_to_nonradiative_capture_eV": 0.19, "emission_peak_if_radiative_eV": 1.02, "emission_width_at_300_K_eV": 0.86}}, "structure": {"cell": {"a": 4.841, "c": 15.511}, "sites": [["In", "6b", 0, 0, 0], ["B", "6a", 0, 0, 0.25], ["O", "18e", 0.2844, 0, 0.25]], "relaxed_in": "r²SCAN", "starting_structure": "a measured one from the Crystallography Open Database"}, "ground_state": {"method": "r²SCAN", "program": "our DFT code", "energy_above_hull_meV_per_atom": 0, "magnetic_order": "none"}, "notes_on_the_results": {"notes": ["Charges from +3 to −1 were calculated, in a supercell of 80 atoms whose images lie 9.7 Å apart. There, at one mean-value k-point, away from Γ, VASP relaxed about 26 defect structures with PBEsol, and then, with r²SCAN, the best at each charge that the defect held. A relaxation stops, often at its first step in the second functional, once it is predicted to gain under 4 meV more in the first or 8 meV in the second, and that gain is counted. One that runs out of steps may have up to 50 meV left. The size correction (after Kumagai and Oba) uses a static permittivity of 9.3 to 9.5 by axis.", "Aligned by the mean electrostatic potential, HSE06's valence-band top lies 0.83 eV below r²SCAN's, and its conduction-band bottom 0.26 eV above r²SCAN's, whose gap is 3.61 eV with the supercell's settings. Unless it is said below, a deep level stays put while those edges move, so its depth changes by that edge's shift.", "The formation energies and levels are from single points in our DFT code with r²SCAN, at the same k-point, on the structures that VASP relaxed: the perfect cell's and the defect's at charges of +3, +2, +1, 0 and −1. The elements' energies are our DFT code's too, as the chemical potentials are. The structures, the spins, the orbitals that decide which states count, the band masses and the relaxation that follows a capture are VASP's. So are r²SCAN's own gap and band edges above, and the energy by which the perfect crystal traps a carrier, which therefore compares only roughly with the energies here.", "The level (+3/+1) takes more than one electron at once (negative U), and there the charge +2 lies 0.20 eV higher. The level (+1/0) isn't settled: at a charge of 0, its electron might trap itself in so polar a crystal, and no distortion that would trap it was calculated. It isn't known whether the defect can turn negative.", "At a charge of +3, it has 4 O at 1.45 to 1.54 Å. At a charge of +1, it has 3 O at 1.53 Å, and one In atom has moved 0.8 Å away from it.", "At a charge of −1 it or the atoms near it can rearrange, but the best such structure that was found misses being stable by 0.37 eV where it comes nearest: it has 2 O at 1.57 Å and 1 B at 1.74 Å.", "From its element at 0 K, whatever else that would form, it costs 1.28 eV less.", "At a charge of +1 the defect can capture a hole from the valence-band top, which frees 2.37 eV. The atoms then move, and give 1.36 eV to phonons, so the emission peaks at 1.02 eV. Of that relaxation, 0.37 eV is the correction for the cell's size, mostly for the ions' polarisation beyond it. The motion and its forces are only those within the cell. By the forces that set off that motion, the phonons' mean energy is 94 meV, and so the Huang–Rhys factor is 14. That makes the band 0.84 eV wide at half its height in the cold, and 0.86 eV at 300 K. The two states' parabolas cross 0.19 eV up, which is the classical barrier to capture without light. Any error in HSE06's gap passes into these energies. This capture is at the level (+2/+1), 2.37 eV above the valence-band top and 2.33 eV below the conduction-band bottom. That isn't among the levels above, since the state at a charge of +2 misses being stable by 0.20 eV where it comes nearest. In that state, with one unpaired electron and 53% of the atoms' spin on one In and one B, it has 3 O at 1.46 Å, and one In atom has moved 1.0 Å away from it. Stiff modes rule the phonons' mean energy, so the Huang–Rhys factor is a lower bound. The hole is taken from its band's edge, though by this method it first traps itself in this crystal, by 0.49 eV, which would lower the zero-phonon line by as much. In our tests in GaN, this method's emission peaks were 0.15 to 0.9 eV too low.", "These further numbers aren't settled. By r²SCAN's own states, at +3, +2, +1, 0 and −1, (+1/0) lies 1.14 eV inside the conduction band.", "These numbers aren't settled, and are only for information. With the Fermi level at the valence-band top, the formation energy came out at 5.28 eV or less at a charge of 0. A bound isn't a run's energy, but that of the next charge with a weakly bound carrier added.", "O₂ is taken as no richer than at 1000 K and 1 bar, and all else is at 0 K. With the Fermi level less than 1.50 eV above the valence-band top its energy is below zero, so it would form until it had pushed the Fermi level back.", "The size correction reaches 2.0 eV, so the energy at a charge of +3 is less sure. Each charge's spin was chosen in PBEsol, at a k-point that splits degenerate levels, so a higher one may be the true one. Only its likeliest places were calculated, so a lower one may have been missed. Only the nearest neighbours are listed, so longer bonds may be left out. HSE06 often makes so wide a gap too narrow, by a few tenths of an eV or, in the widest, by over 2 eV, so levels may lie further from one edge or both than is given, and one just inside the true gap may be missed. The edges' error also passes into the formation energies of charged states, and of those with a shallow or localised carrier.", "The search started with this B in the crystal's open spaces, in a bond, and sharing a site with an atom of each element, though the outermost charges may have begun only in the open spaces. Where that left a charge with several likely forms, r²SCAN relaxed each, and chose among them. A lower form that none of the starts leads to isn't ruled out."]}, "run_times": {"this_property": ["Our DFT code, r²SCAN single point, 7 runs: from 4 s (10 atoms, 108 k-points) to 56 s (81 atoms, 1 k-point, spin-polarised, charged cell) on 4 vCPUs, summing to 3.6 min.", "Our DFT code, HSE06 single point (10 atoms, 4×4×4 k-mesh): 5 s on 16 vCPUs (AMD EPYC).", "Our DFT code, r²SCAN single point with band energies (10 atoms, 196 k-points, bands at 4 k-points): 6 s on 4 vCPUs (Intel Xeon 6975P-C).", "Our DFT code, r²SCAN DFPT Γ-point phonons, permittivity and Born charges with their ground state (10 atoms, 108 k-points, further k-points of its own for the field's response): 21 s on 4 vCPUs (Intel Xeon 6975P-C).", "pydefect, finite-size charge corrections, 37 runs: 1 to 5 s each on 4 vCPUs, summing to 87 s.", "Its runs, timed or not, include those on the perfect crystal, and any on an element, but not those behind its hull of competing phases."]}}